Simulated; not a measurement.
{"material": "amorphous Ti₀.₇Y₀.₃O₁.₈₅ on GaN", "family": "amorphous insulators on GaN and silicon carbide", "design": {"channel": "GaN", "host": "Ti", "guest": "Y", "share": 0.3, "nitrogen": 0}, "what": "one cell of amorphous Ti₀.₇Y₀.₃O₁.₈₅", "formula": "Ti24Y10O63", "method": "Quenched from the melt with the learned potential PET-MAD, which also gave the vibrations, and relaxed with its cell in r²SCAN (our DFT code). The gap with vibrations is from one snapshot, so its difference from the gap at rest is noisy. A gap is at Γ. It passes over one filled level for every 20 anions, and up to as many empty ones that are spread over fewer than ten atoms. The number of empty levels that are passed over is 2 in r²SCAN, 1 in HSE06, and in dielectric-dependent PBE0 1 at rest and 2 in the snapshot. So those four gaps may not all end on the same level. With 1 empty level passed over in each, and the same filled ones, the gaps would be 3.52, 4.74, 5.30 and 4.88 eV. Our DFT code is version 0.2.0, and VASP is version 6.6.1, in our patched build r10. PET-MAD gives forces in two ways, as the gradient of its energy and by a quicker direct prediction, which needn't agree with it. This cell was quenched with the gradient, and the glasses in the method's own check against measurements with the direct forces. The optical permittivity is from r²SCAN in VASP.", "check_against_measurements": {"summary": "Barriers for holes were compared with 18 photoemission values from three groups, mostly of simple oxides on GaN. A change of insulator within one group's values was 0.63 eV off, against 1.03 eV for predicting no change, but among the metal oxides alone it was hardly better than predicting no change. Barriers for electrons failed the same check (1.6 eV off, no better than no change), and oxynitrides, the interface's own dipole and the other properties are unchecked.", "properties": {"barrier for holes": {"bar": "missed, with an error in a change of 0.63 eV, where 0.5 was allowed and predicting no change gives 1.03", "least_change_taken_as_resolved": "0.65 eV"}}, "failed": {"barrier for electrons": "an error in a change of 1.63 eV, against a bar of 0.50 and 1.60 for predicting no change"}}, "known_limit": "Against 12 measured cases on GaN and SiC, ten of this method's conduction edges were within about 0.8 eV, as often high as low. MgO's was about 3 eV too low, and that of an oxide of Al and Ti 1.5 eV too high. So a change in the barrier for electrons between insulators was no better than predicting none.", "caveats": ["By our own rule, a cell is partly crystallised if its cations' strongest Bragg peak is over half a perfect crystal's. Glassy ones have 0.15 to 0.4 of it, and some lie between.", "The hybrid's gaps of these glasses can miss those of real films by about 2 eV either way. Silica's is 9.9 eV against a measured 8.9 (Afanas'ev and Stesmans, 2000), and MgO's barriers on GaN are 2.3 eV for holes and 0.1 for electrons, against a measured 1.2 and 2.8 (Supardan and colleagues, 2019)."], "quench_ps": 14.1, "partly_crystallised": false, "density_g_cm3": 3.893, "optical_permittivity_zz": 4.371, "gap_ev": {"r2scan": 3.602, "hse06": 4.737, "dielectric_dependent_pbe0": 5.299, "dielectric_dependent_pbe0_with_vibrations": 4.936}, "cations": {"Ti": {"anions_around": 5.25, "median_bond_angstrom": 1.901}, "Y": {"anions_around": 7.4, "median_bond_angstrom": 2.373}}, "largest_force_left_ev_angstrom": 0.047, "structure_from_learned_potential": {"lattice_angstrom": [[10.932, 0.0, 0.0], [0.0, 10.932, 0.0], [0.0, 0.0, 10.932]], "sites_fractional": [["Ti", 0.6611, 0.8717, 0.8527], ["O", 0.4881, 0.5314, 0.7575], ["O", 0.6147, 0.715, 0.3315], ["O", 0.7828, 0.9584, 0.914], ["Ti", 0.5988, 0.5532, 0.8816], ["Ti", 0.9157, 0.2134, 0.1469], ["Y", 0.6797, 0.3695, 0.0882], ["Ti", 0.024, 0.7103, 0.3553], ["O", 0.6348, 0.2052, 0.9549], ["O", 0.0383, 0.8499, 0.0827], ["O", 0.7418, 0.2351, 0.5669], ["Ti", 0.8896, 0.8045, 0.6253], ["O", 0.7571, 0.2082, 0.1983], ["O", 0.1604, 0.008, 0.4388], ["O", 0.7678, 0.8607, 0.4915], ["Y", 0.9572, 0.4539, 0.8945], ["Ti", 0.3269, 0.1661, 0.1634], ["O", 0.5386, 0.5224, 0.0309], ["Ti", 0.4159, 0.3887, 0.7192], ["O", 0.921, 0.1204, 0.4424], ["O", 0.0171, 0.0646, 0.2277], ["O", 0.0232, 0.8063, 0.5029], ["O", 0.9386, 0.3694, 0.4673], ["O", 0.7378, 0.8222, 0.7081], ["Y", 0.6091, 0.0593, 0.1074], ["Ti", 0.0439, 0.4455, 0.3332], ["O", 0.5751, 0.9786, 0.745], ["O", 0.7314, 0.7945, 0.1359], ["Y", 0.3561, 0.0912, 0.4872], ["Ti", 0.3707, 0.9221, 0.0127], ["Ti", 0.1594, 0.8781, 0.7972], ["O", 0.1727, 0.1891, 0.0558], ["O", 0.9072, 0.6469, 0.6638], ["O", 0.4132, 0.0958, 0.0223], ["Ti", 0.9267, 0.0307, 0.8548], ["Ti", 0.2208, 0.3316, 0.9843], ["O", 0.5192, 0.7763, 0.5687], ["Ti", 0.0817, 0.0027, 0.0792], ["O", 0.4847, 0.1634, 0.2367], ["O", 0.3909, 0.6858, 0.2724], ["Ti", 0.8873, 0.504, 0.5677], ["O", 0.2496, 0.9803, 0.1436], ["O", 0.6905, 0.9969, 0.2884], ["O", 0.5334, 0.2731, 0.7169], ["O", 0.7446, 0.5532, 0.1946], ["Y", 0.5448, 0.7169, 0.1177], ["Ti", 0.1967, 0.8415, 0.4943], ["O", 0.2259, 0.8933, 0.6433], ["O", 0.8871, 0.7759, 0.291], ["O", 0.9226, 0.6285, 0.9996], ["O", 0.3563, 0.8824, 0.4115], ["O", 0.2753, 0.6866, 0.5096], ["Y", 0.3869, 0.3783, 0.3348], ["O", 0.7417, 0.5257, 0.4894], ["Ti", 0.8515, 0.6705, 0.1416], ["Ti", 0.425, 0.6976, 0.4497], ["O", 0.2525, 0.1882, 0.3228], ["O", 0.5394, 0.9018, 0.9755], ["O", 0.0919, 0.2173, 0.5706], ["O", 0.1389, 0.4753, 0.0038], ["O", 0.8859, 0.3439, 0.0461], ["O", 0.3053, 0.1429, 0.681], ["O", 0.2743, 0.3931, 0.6317], ["O", 0.317, 0.9388, 0.8599], ["O", 0.0944, 0.0057, 0.8968], ["Ti", 0.1873, 0.2637, 0.6951], ["O", 0.8882, 0.1467, 0.746], ["Ti", 0.6424, 0.5392, 0.3602], ["Ti", 0.7307, 0.8457, 0.3198], ["O", 0.104, 0.3091, 0.837], ["Ti", 0.6182, 0.9021, 0.5891], ["O", 0.555, 0.0267, 0.501], ["Ti", 0.0783, 0.1311, 0.3688], ["O", 0.9759, 0.898, 0.7374], ["O", 0.1618, 0.783, 0.3012], ["O", 0.0111, 0.5877, 0.2234], ["Y", 0.6377, 0.1856, 0.3954], ["O", 0.3438, 0.3177, 0.8581], ["O", 0.4596, 0.2569, 0.4653], ["Y", 0.7217, 0.2698, 0.7752], ["O", 0.7279, 0.4462, 0.8851], ["O", 0.47, 0.9032, 0.1871], ["O", 0.0064, 0.5746, 0.4559], ["O", 0.1499, 0.7332, 0.858], ["O", 0.4877, 0.5379, 0.4393], ["O", 0.1981, 0.4492, 0.3498], ["Ti", 0.9093, 0.2275, 0.5644], ["O", 0.9337, 0.0991, 0.0179], ["O", 0.338, 0.3315, 0.1234], ["Ti", 0.3267, 0.8391, 0.2486], ["O", 0.8883, 0.3962, 0.6993], ["O", 0.5995, 0.3924, 0.289], ["Y", 0.4463, 0.1211, 0.8258], ["O", 0.3233, 0.7639, 0.0631], ["O", 0.0177, 0.2903, 0.2634], ["Y", 0.135, 0.6743, 0.05], ["O", 0.6409, 0.7077, 0.9092]]}, "structure_after_r2scan": {"lattice_angstrom": [[10.911, 0.031, 0.124], [0.031, 10.945, 0.166], [0.124, 0.166, 10.881]], "sites_fractional": [["Ti", 0.6617, 0.8733, 0.8564], ["O", 0.4876, 0.5383, 0.7625], ["O", 0.6123, 0.7133, 0.3365], ["O", 0.7789, 0.9643, 0.9171], ["Ti", 0.5979, 0.5562, 0.8851], ["Ti", 0.9178, 0.2148, 0.144], ["Y", 0.679, 0.3683, 0.0901], ["Ti", 0.0224, 0.7092, 0.3573], ["O", 0.6395, 0.2097, 0.9571], ["O", 0.0387, 0.849, 0.0857], ["O", 0.7403, 0.2312, 0.5668], ["Ti", 0.8888, 0.8021, 0.6296], ["O", 0.7606, 0.2079, 0.1999], ["O", 0.1569, 0.0043, 0.438], ["O", 0.7666, 0.8575, 0.4944], ["Y", 0.9559, 0.4632, 0.8889], ["Ti", 0.3306, 0.1693, 0.1579], ["O", 0.5372, 0.5215, 0.0361], ["Ti", 0.4188, 0.3969, 0.7203], ["O", 0.9238, 0.1185, 0.4444], ["O", 0.0186, 0.0663, 0.2266], ["O", 0.0221, 0.801, 0.5062], ["O", 0.9281, 0.3701, 0.4609], ["O", 0.7365, 0.8195, 0.7128], ["Y", 0.6128, 0.0572, 0.1038], ["Ti", 0.044, 0.4439, 0.3312], ["O", 0.5735, 0.9774, 0.7469], ["O", 0.7313, 0.8007, 0.1397], ["Y", 0.3511, 0.0818, 0.4901], ["Ti", 0.3704, 0.9214, 0.0127], ["Ti", 0.1632, 0.8825, 0.7951], ["O", 0.1744, 0.1876, 0.0495], ["O", 0.9048, 0.6428, 0.6678], ["O", 0.4163, 0.0939, 0.019], ["Ti", 0.9269, 0.0291, 0.8542], ["Ti", 0.2172, 0.3337, 0.9789], ["O", 0.5173, 0.7707, 0.5723], ["Ti", 0.0821, 0.0026, 0.0788], ["O", 0.4899, 0.1722, 0.2256], ["O", 0.3917, 0.6826, 0.2764], ["Ti", 0.886, 0.5034, 0.5664], ["O", 0.2492, 0.9779, 0.1413], ["O", 0.6879, 0.9973, 0.289], ["O", 0.535, 0.2795, 0.7143], ["O", 0.7416, 0.5588, 0.1948], ["Y", 0.5475, 0.7154, 0.1204], ["Ti", 0.195, 0.8362, 0.4966], ["O", 0.2318, 0.8984, 0.6397], ["O", 0.8841, 0.7737, 0.2945], ["O", 0.9232, 0.6333, 0.9997], ["O", 0.3548, 0.877, 0.4121], ["O", 0.2742, 0.683, 0.5184], ["Y", 0.3887, 0.3726, 0.3336], ["O", 0.7393, 0.5301, 0.4937], ["Ti", 0.8519, 0.6748, 0.143], ["Ti", 0.4249, 0.6938, 0.4541], ["O", 0.2563, 0.1835, 0.3192], ["O", 0.5396, 0.8981, 0.979], ["O", 0.0947, 0.2268, 0.5607], ["O", 0.1341, 0.4774, 0.0005], ["O", 0.8861, 0.3465, 0.0413], ["O", 0.3005, 0.1457, 0.6816], ["O", 0.2826, 0.3976, 0.6258], ["O", 0.3188, 0.9405, 0.8592], ["O", 0.0946, 0.0068, 0.8942], ["Ti", 0.187, 0.2709, 0.6859], ["O", 0.89, 0.1469, 0.7439], ["Ti", 0.6411, 0.5376, 0.3638], ["Ti", 0.7271, 0.8448, 0.3219], ["O", 0.1063, 0.3186, 0.8304], ["Ti", 0.6157, 0.8961, 0.5923], ["O", 0.5514, 0.019, 0.501], ["Ti", 0.0803, 0.1307, 0.3663], ["O", 0.9755, 0.8972, 0.7388], ["O", 0.1623, 0.7818, 0.3078], ["O", 0.0118, 0.5901, 0.2237], ["Y", 0.6372, 0.1815, 0.3944], ["O", 0.3474, 0.3209, 0.8589], ["O", 0.4568, 0.2448, 0.4621], ["Y", 0.7225, 0.273, 0.777], ["O", 0.7272, 0.4496, 0.8842], ["O", 0.4696, 0.9032, 0.1886], ["O", 0.0121, 0.5706, 0.4587], ["O", 0.1538, 0.7357, 0.8562], ["O", 0.4853, 0.532, 0.4431], ["O", 0.1983, 0.4446, 0.3458], ["Ti", 0.9069, 0.2259, 0.5625], ["O", 0.9348, 0.0996, 0.0171], ["O", 0.3331, 0.3338, 0.1189], ["Ti", 0.3266, 0.836, 0.2491], ["O", 0.888, 0.3933, 0.6977], ["O", 0.6024, 0.3912, 0.2929], ["Y", 0.4427, 0.1238, 0.8205], ["O", 0.3239, 0.7628, 0.0666], ["O", 0.0185, 0.2922, 0.2588], ["Y", 0.1361, 0.6727, 0.0477], ["O", 0.6451, 0.7076, 0.9171]]}, "run_times": ["r²SCAN and HSE06 on the channel's crystal in our DFT code (4 atoms): 11 s on 16 vCPUs (Intel Xeon).", "melt and quench of the insulator on the channel with PET-MAD, 10 runs (291 atoms): 898 to 1,803 s each on 16 vCPUs (AMD EPYC, Intel Xeon).", "r²SCAN relaxation of the stack in our DFT code, 10 runs (381 atoms): 363 to 919 s each on 16 vCPUs (AMD EPYC, Intel Xeon).", "melt, quench and vibrations of the glass with PET-MAD, on its energy's gradient, 6 runs (97 atoms): 3,360 to 3,659 s each on 4 vCPUs (AMD EPYC).", "r²SCAN relaxation of the glass in our DFT code, 6 runs (97 atoms): 145 to 357 s each on 16 vCPUs (AMD EPYC).", "levels of the glass in our DFT code, once with HSE06 and twice with dielectric-dependent PBE0, 6 runs (97 atoms): 196 to 452 s each on 16 vCPUs (AMD EPYC, Intel Xeon)."]}